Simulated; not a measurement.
{"formula": "Rb2LiCuCl4", "space_group": "Fddd", "property": "relaxed structure and formation energy", "method": {"name": "r²SCAN+rVV10", "program": "dft"}, "notes": ["A learned potential took the relaxation's first steps, and DFT finished it. No distortion of lower symmetry was looked for, except any that an order of spins or orbitals brings, so the crystal may be unstable against one.", "The hull is built from a list of measured and predicted phases of these elements, in the same method. Most of those were relaxed by a learned potential and then loosely by DFT, which in a few left the potential's cell as it was.", "In our tests the cohesive energies of 22 transition metals missed by 0.4 eV per atom on average, and a compound carries its elements' errors in proportion.", "The formation energy is relative to bcc Rb, bcc Li, fcc Cu and Cl₂ molecules.", "Our list of phases has no other structure of this formula, so none was compared.", "r²SCAN binds monovalent Cu in halides too weakly against divalent Cu and the metal, by 0.3 to 0.5 eV for each Cu atom in our tests against measurement. So it makes the real CuCl, CuBr and CuI unstable, and halides with less Cu too stable.", "r²SCAN+rVV10 puts Cu's and Ag's filled d levels too high, so such a compound's gap is typically 1 to 2 eV too narrow, and can close."], "values": {"formation_energy_eV_per_atom": -1.818, "energy_above_hull_meV_per_atom": 26, "cohesive_energy_eV_per_atom": 3.4, "band_gap_eV": 2.93, "gap_is_direct": true, "least_direct_gap_eV": 2.93, "density_g_per_cm3": 3.07, "volume_Å3_per_atom": 25.87, "magnetic_order": "none", "dimensions_of_bonding": 3, "is_polar": false, "nearest_neighbours_Å": {"Cu–Cl": 2.31, "Li–Cl": 2.34, "Rb–Cl": 3.34}, "neighbours": {"Rb": "8 Cl at 3.34 to 3.50 Å", "Li": "4 Cl at 2.34 Å and 2 Cu at 2.74 Å [LiCl₄ tetrahedron, angles 107 to 115°]", "Cu": "4 Cl at 2.31 Å and 2 Li at 2.74 Å [CuCl₄ tetrahedron, angles 106 to 113°]", "Cl": "1 Cu at 2.31 Å, 1 Li at 2.34 Å and 4 Rb at 3.34 to 3.50 Å"}, "shortest_distances_of_other_pairs_Å": {"Rb–Li": 3.94, "Rb–Cu": 3.94}, "lowest_mixture_of_other_formulas": [{"formula": "RbLiCl2", "space_group": "Cmcm", "share_of_atoms": 0.5, "formation_energy_eV_per_atom": -2.208, "structure_is_from": "the Materials Project"}, {"formula": "Rb2CuCl4", "space_group": "Cmce", "share_of_atoms": 0.438, "formation_energy_eV_per_atom": -1.693, "structure_is_from": "the Materials Project"}, {"formula": "Cu", "share_of_atoms": 0.062}], "energy_above_that_mixture_meV_per_atom": 26}, "structure": {"origin_choice": 2, "cell": {"a": 5.473, "b": 13.167, "c": 22.973}, "sites": [["Rb", "16g", 0.125, 0.125, 0.4477], ["Li", "8a", 0.125, 0.125, 0.125], ["Cu", "8b", 0.125, 0.125, 0.625], ["Cl", "32h", 0.1197, 0.2697, 0.9301]], "relaxed_in": "r²SCAN+rVV10", "before_relaxation": {"source": "a calculated one from the Alexandria database", "space_group": "Fddd", "origin_choice": 2, "cell": {"a": 5.545, "b": 13.749, "c": 23.616}, "sites": [["Rb", "16g", 0.125, 0.125, 0.4484], ["Li", "8a", 0.125, 0.125, 0.125], ["Cu", "8b", 0.125, 0.125, 0.625], ["Cl", "32h", 0.1182, 0.2712, 0.9286]]}}, "notes_on_the_results": {"notes": ["Through its 4 Cl, Li shares edges with 2 Cu. Through its 4 Cl, Cu shares edges with 2 Li. That count leaves out Rb.", "No moments survive from a start with parallel spins.", "The band gap is direct, at Γ. The valence bands are as high at a point near k = (0.29, 0.94, 1), to within 0.01 eV. Here k is in the reciprocal axes of the conventional cell."], "on_the_method": {"known_error": "On compounds with a large volume per atom in our tests, it missed measured formation enthalpies by 0.06 eV per atom and volumes by 1.7% on average. Its competing phases and elements may have used any of our builds. Put on one zero, their energies agreed within 0.13 meV per atom in nine of ten, but about one magnetic run in fifty ended in another state."}}, "run_times": {"relaxation_and_ground_state": ["The learned potential PET-MAD, first guess at the structure, which DFT may not use (16 atoms): 13 s on 4 vCPUs (AMD EPYC).", "r²SCAN+rVV10 single point (16 atoms, 20 k-points, spin-polarised): 26 s on 4 vCPUs (Intel Xeon).", "r²SCAN+rVV10 single point (16 atoms, 160 k-points): 12 s on 16 vCPUs (Intel Xeon).", "r²SCAN+rVV10 relaxation (16 atoms, 20 k-points, 5 steps): 15 s on 16 vCPUs (Intel Xeon).", "r²SCAN+rVV10 single point with band energies, 2 runs (16 atoms, 20 k-points): 7 s (bands at 22 k-points) and 8 s (bands at 42 k-points) on 16 vCPUs.", "r²SCAN+rVV10 single point with band energies (16 atoms, 20 k-points, bands at 15 k-points): 23 s on 4 vCPUs (Intel Xeon).", "Together these used 15 vCPU-minutes."]}}